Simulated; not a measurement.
{"formula": "Ag2NiBr6", "space_group": "P2_1/c", "property": "magnetic ground state among collinear orders", "method": {"name": "r²SCAN+U+rVV10 (U = 2.4 eV on Ni)", "program": "dft", "known_error": "On oxides and halides with a U in our tests, it told rightly whether a magnet has a net moment or is an antiferromagnet in 158 of 184, missed measured ordered moments by 0.3 μB on average, and gave an order to 10 of 11 that really have none. Its competing phases and elements may have used any of our builds. Put on one zero, their energies agreed within 0.13 meV per atom in nine of ten, but about one magnetic run in fifty ended in another state."}, "notes": ["The moments are spins alone, and a site's is that within a sphere whose radius is about 0.4 of its atom's shortest bond.", "A label such as Br1 counts that element's sites, in the structure's order."], "caution": "Some of these results are doubtful; see the notes after them.", "structure": {"cell": {"a": 6.555, "b": 6.197, "c": 12.795, "beta": 115.51}, "sites": [["Ag", "4e", 0.3288, -0.0099, 0.8289], ["Ni", "2a", 0, 0, 0], ["Br", "4e", 0.023, 0.743, 0.35], ["Br", "4e", 0.2912, 0.2409, 0.9868], ["Br", "4e", 0.3401, 0.7277, 0.6671]], "relaxed_in": "r²SCAN+U+rVV10 (U = 2.4 eV on Ni)", "starting_structure": "a calculated one from the Alexandria database"}, "values": {"magnetic_order": "antiferromagnetic", "kind_of_order_is_decided_in_this_method": true, "net_moment_μB_per_formula_unit": 0.0, "site_moments_μB": {"Ag": [0.06, -0.06], "Ni": [1.62, -1.62], "Br1": [0.07, -0.07], "Br2": [0.07, -0.07], "Br3": [0.04, -0.04]}, "list_of_orders": [{"order": "spins opposed in none of the Ni–Ni pairs at 6.20 Å, none at 6.56 Å and half at 7.11 Å", "energy_meV_per_magnetic_atom": -6.0}, {"order": "the ground state's order (spins opposed in none of the Ni–Ni pairs at 6.20 Å, none at 6.56 Å and all at 7.11 Å)", "energy_meV_per_magnetic_atom": -5.3}, {"order": "spins opposed in all of the Ni–Ni pairs at 6.20 Å, none at 6.56 Å and half at 7.11 Å", "energy_meV_per_magnetic_atom": -2.5}, {"order": "spins opposed in all of the Ni–Ni pairs at 6.20 Å, all at 6.56 Å and half at 7.11 Å", "energy_meV_per_magnetic_atom": -1.9}, {"order": "parallel spins", "energy_meV_per_magnetic_atom": 0}]}, "ground_state": {"method": "r²SCAN+U+rVV10", "program": "dft", "energy_above_hull_meV_per_atom": 46}, "notes_on_the_results": {"notes": ["By their coarse meshes of k-points, the list's energies can be several meV off.", "Spins are parallel out to 6.56 Å, and opposed in all of the Ni–Ni pairs at 7.11 Å and in all at 7.58 Å. The spins form alternating (001) layers, 5.8 Å apart. With its spins parallel, the net moment is 1.97 μB per formula unit, which counts the spin outside the spheres too.", "No state is clearly lower than this one, of those found from 12 collinear starts. The list's distances and energies, per Ni, are from rougher runs with fewer k-points, on the structure relaxed from parallel spins. With the full k-points, and relaxed only where that promised a gain, this state lies 5.0 meV per Ni below parallel spins. Relaxing this order promised next to no gain, so its structure is the one to which the parallel start relaxed. The list leaves out further states, from −1.5 up.", "The electrons with a U may settle in several states, and this is the lowest that a search found in this cell.", "The crystal comes out as a metal with its U, which suits insulators: a U favours moments, and an order of charges or orbitals that would open a gap can be missed."]}}